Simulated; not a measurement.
{"formula": "TlHgCl3", "space_group": "Pnma", "property": "an insulator's quasiparticle gap, as photoemission measures it", "method": {"name": "G₀W₀, starting from the crystal as relaxed in r²SCAN+rVV10", "program": "dft", "settings": {"start": "PBE"}, "as_run": ["G₀W₀ from PBE, by the DFT code, on the structure that r²SCAN+rVV10 relaxed in the DFT code, with the screening's full dependence on frequency and without spin–orbit coupling or phonons."], "by_quantity": ["band gap, least direct gap: G₀W₀ from PBE"], "in_general": "One step of many-body perturbation theory corrects a starting functional's band edges for screened exchange and correlation. Excitons, phonons and spin–orbit coupling, which usually lower absorption edges, are left out. Started from r²SCAN it averaged 0.1 eV above 24 simple solids' measured gaps, and started from HSE06 0.3, scattering by 0.2. From r²SCAN, shallow filled d levels left gaps too narrow, by 1.4 eV in CuCl and 0.5 in ZnO, probably partly because our basis is incomplete. The DFT code calculates the quasiparticle levels. Our own scripts extrapolate them in plane waves and k-points, interpolate the corrections onto the crystal's denser bands, and for heavy atoms may estimate spin–orbit coupling from its effect in r²SCAN.", "caveats": ["One step of GW depends on its start. From PBE it usually leaves gaps too narrow, most with shallow filled d levels, or where it more than doubles PBE's gap."]}, "notes": ["G₀W₀ from PBE, by the DFT code, on the structure that r²SCAN+rVV10 relaxed in the DFT code, with the screening's full dependence on frequency and without spin–orbit coupling or phonons."], "caution": "Some of these results are doubtful; see the notes after them.", "structure": {"cell": {"a": 8.911, "b": 4.275, "c": 14.072}, "sites": [["Tl", "4c", 0.0601, 0.25, 0.1704], ["Hg", "4c", 0.3268, 0.25, 0.95], ["Cl", "4c", 0.2201, 0.25, 0.7909], ["Cl", "4c", 0.3441, 0.25, 0.5134], ["Cl", "4c", 0.4594, 0.25, 0.1044]], "relaxed_in": "r²SCAN+rVV10", "starting_structure": "a calculated one from the Materials Project"}, "values": {"band_gap_by_G₀W₀_from_PBE_in_eV": 4.03, "least_direct_gap_by_G₀W₀_from_PBE_in_eV": 4.03, "excess_of_the_least_direct_gap_over_the_band_gap_by_G₀W₀_from_PBE_in_eV": 0}, "notes_on_the_results": {"notes": ["Band gap by G₀W₀: 4.03 eV, direct, at the zone-boundary point k = (0, 0, 0.5). Other k-points, in another valley or along a flat band, lie so near an edge in energy that whether the gap is direct is too close to tell. Taken at face value, the valence band is about as high at a point near k = (0.25, 0, 0) as at the zone-boundary point k = (0, 0, 0.5). Here k is in the reciprocal axes of the conventional cell.", "In PBE, G₀W₀'s two edge states lie 2.43 eV apart. With bare exact exchange in place of PBE's exchange and correlation they would lie 9.4 eV apart, so screening takes back 5.4 eV. The quasiparticles' weights Z are 0.77 at the top and 0.79 at the bottom.", "Convergence: 12 k-points, with the screening and the empty bands cut off at 100 eV, give an unconverged 3.98 eV. Extrapolating the mesh, from 6 and 12 points, changes that by −0.02 eV. Extrapolating the basis, by runs with harder PAW files and cutoffs of up to 260 eV on a coarser mesh, and by a remainder that is fitted to higher cutoffs in small cells, changes it by +0.07 eV. An edge lies between the mesh's points, where the correction is interpolated. The numerical error is about ±0.07 eV, mostly from the basis."], "on_the_method": {"caveats": ["An edge lies between the mesh's points, where the correction is interpolated. The numerical error is about ±0.07 eV, mostly from the basis."], "uncertainty_of_the_calculation": {"band gap": "0.07 eV"}}}, "run_times": {"this_calculation": ["G₀W₀@PBE quasiparticle energies with their ground state, 3 runs (20 atoms): from 3.8 min (6 k-points, 1,325 bands, 100 eV screening cutoff) to 12 min (12 k-points, 1,325 bands, 100 eV screening cutoff) on 16 vCPUs, summing to 27 min.", "G₀W₀@PBE quasiparticle energies with their ground state, 2 runs (20 atoms, 2 k-points): 2.3 min (1,325 bands, 100 eV screening cutoff) and 6.7 min (1,434 bands, 105 eV screening cutoff) on 4 vCPUs (AMD EPYC).", "G₀W₀@PBE quasiparticle energies with their ground state (20 atoms, 2 k-points, 5,227 bands, 260 eV screening cutoff): 14 min on 60 vCPUs (AMD EPYC).", "r²SCAN+rVV10 single point with band energies (20 atoms, 16 k-points, bands at 5 k-points): 9 s on 4 vCPUs (AMD EPYC).", "r²SCAN single point, 2 runs (20 atoms): 16 s (16 k-points) and 35 s (72 k-points) on 4 vCPUs (AMD EPYC).", "r²SCAN single point with band energies (20 atoms, 16 k-points, bands at 60 k-points): 21 s on 16 vCPUs (AMD EPYC).", "r²SCAN single point with band energies, 3 runs (20 atoms, 16 k-points): from 8 s (bands at 2 k-points) to 25 s (bands at 17 k-points) on 4 vCPUs (AMD EPYC), summing to 53 s.", "r²SCAN+SOC single point with band energies (20 atoms, 16 k-points, with a search for the band edges over many further k-points): 36 s on 16 vCPUs (AMD EPYC).", "Together these used 23 vCPU-hours."]}}